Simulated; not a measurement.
{"formula": "Ca3Ni2Sn7", "space_group": "Cmmm", "property": "Mössbauer parameters", "of": {"nucleus": "119Sn"}, "method": {"name": "r²SCAN", "program": "dft", "known_error": "In our tests its isomer shifts missed 27 measured ones by 0.12 mm/s on average, and its splittings were typically a quarter off, and too large for tin(II)."}, "notes": ["The parameters are for atoms at rest. Velocities are for the γ ray of 23.87 keV. The splitting has the sign of eQVzz, for the excited level's tabulated quadrupole moment Q of −132 mb (Stone, IAEA, INDC(NDS)-0833, 2021). A site's number counts its element's sites in the structure's order.", "The isomer shift is against CaSnO₃ or SnO₂, from the density at the nucleus by a straight line that is fitted to the measured shifts of 27 sites. How well it ranks similar crystals hasn't been tested.", "Spin–orbit coupling is left out, which can move the gradients at and beside Sn. In our tests it moved some heavy elements' by next to nothing, and Bi's in Bi₂Se₃ by over half."], "structure": {"cell": {"a": 4.548, "b": 27.603, "c": 4.613}, "sites": [["Ca", "2a", 0, 0, 0], ["Ca", "4j", 0, 0.316, 0.5], ["Ni", "4i", 0, 0.1288, 0], ["Sn", "2c", 0.5, 0, 0.5], ["Sn", "4i", 0, 0.2183, 0], ["Sn", "4i", 0, 0.4116, 0], ["Sn", "4j", 0, 0.0888, 0.5]], "relaxed_in": "r²SCAN", "starting_structure": "a calculated one from the Alexandria database"}, "values": {"sites": {"Sn1": {"isomer_shift_mm_per_s": 2.52, "quadrupole_splitting_mm_per_s": -0.96, "Vzz_1e21_V_per_m2": 11.6, "asymmetry": 0.13, "Vzz_axis": "along b"}, "Sn2": {"isomer_shift_mm_per_s": 1.96, "quadrupole_splitting_mm_per_s": -0.89, "Vzz_1e21_V_per_m2": 10.7, "asymmetry": 0.2, "Vzz_axis": "along a"}, "Sn3": {"isomer_shift_mm_per_s": 2.18, "quadrupole_splitting_mm_per_s": -1.72, "Vzz_1e21_V_per_m2": 20.6, "asymmetry": 0.24, "Vzz_axis": "along c"}, "Sn4": {"isomer_shift_mm_per_s": 2.17, "quadrupole_splitting_mm_per_s": -1.47, "Vzz_1e21_V_per_m2": 17.7, "asymmetry": 0.15, "Vzz_axis": "along a"}}, "mean_isomer_shift_mm_per_s": 2.16}, "ground_state": {"method": "r²SCAN", "program": "dft", "energy_above_hull_meV_per_atom": 31, "magnetic_order": "none"}, "notes_on_the_results": {"notes": ["By Löwdin's projections, Sn1's valence shell holds 1.55 s and 2.57 p electrons, of which the p orbital along the axis of Vzz holds 0.74 electrons, and the two across it 0.91 each on average; Sn3's valence shell holds 1.51 s and 2.77 p electrons, of which the p orbital along the axis of Vzz holds 0.77 electrons, and the two across it 1.00 each on average; Sn4's valence shell holds 1.50 s and 2.76 p electrons, of which the p orbital along the axis of Vzz holds 0.79 electrons, and the two across it 0.98 each on average. These counts move charge from anions to cations, so they compare only between sites with like neighbours, and to about 0.03 electron. In our tests such counts followed large changes of a gradient, but not always those of about 10%. In a few test crystals an s electron was worth about +3.6 mm/s of shift, and a p electron −0.4."]}, "run_times": {"this_property": ["r²SCAN single point with electric field gradients, 2 runs (12 atoms): 14 s (432 k-points) and 23 s (630 k-points) on 16 vCPUs (AMD EPYC).", "r²SCAN single point (12 atoms, 432 k-points): 19 s on 16 vCPUs (AMD EPYC).", "Together these used 15 vCPU-minutes."]}}